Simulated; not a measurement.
{"formula": "TbCo3B2", "space_group": "P6/mmm", "property": "plasma frequency and Fermi velocity", "method": {"name": "r²SCAN", "program": "Our DFT code and BoltzTraP2 26.3.1", "known_error": "In our tests on 28 metals, its plasma frequencies missed the measured ones by 13% in the median and were mostly too high, most of all in the magnets Fe and FeSn, at 1.7 and 2.6 times the measured."}, "notes": ["BoltzTraP2 interpolated the bands from 708 irreducible k-points. The sums over the Fermi surface are at 300 K, without spin–orbit coupling. The plasma frequency is Drude's, unscreened. All electrons are taken to have one mean free path λ, which isn't calculated. Correlations that make electrons heavier are left out.", "These are the figures of the magnetic order that is given, and can change much with that order.", "The remaining notes are on the crystal's structure and ground state.", "Tb is calculated as trivalent, with its 4f electrons held in the core, so their moment and levels are left out. Its PAW file is pslibrary's, regenerated with an added f projector that was set by agreement with VASP.", "r²SCAN puts the magnetic metals Cr, Fe and Co too low in energy beside many of their compounds, so one that has been made can seem unstable, most of all where that element is among its competing phases.", "r²SCAN can give a metal moments that are too large, or that the real one lacks, and can choose the wrong order."], "values": {"plasma_frequency_eV": 3.04, "rms_fermi_velocity_1e5_m_per_s": 3.31, "resistivity_times_mean_free_path_1e-16_ohm_m2": 19.6, "lowest_plasma_frequency_eV": 2.04, "highest_plasma_frequency_eV": 4.4, "resistivity_times_mean_free_path_along_best_axis_1e-16_ohm_m2": 9.66, "resistivity_times_mean_free_path_along_worst_axis_1e-16_ohm_m2": 40.6}, "structure": {"cell": {"a": 5.037, "c": 2.938}, "sites": [["Tb", "1a", 0, 0, 0], ["Co", "3g", 0.5, 0, 0.5], ["B", "2c", "1/3", "2/3", 0]], "relaxed_in": "r²SCAN", "starting_structure": "a measured one from the Crystallography Open Database"}, "ground_state": {"method": "r²SCAN", "program": "our DFT code", "energy_above_hull_meV_per_atom": 27, "magnetic_order_without_4f_moments": "antiferromagnetic"}, "notes_on_the_results": {"notes": ["The plasma frequency is 2.04 eV in the ab plane and 4.40 along c, with a root mean square of 3.04. On their own k-mesh, these sums have 0.35 states per eV and atom at the Fermi level.", "The resistivity times λ is 40.6 × 10⁻¹⁶ Ω m² in the ab plane and 9.66 along c, with a harmonic mean of 19.6."]}, "run_times": {"this_property": ["Our DFT code, r²SCAN single point with band energies, 6 runs (12 atoms, 850 k-points, spin-polarised): from 26 s (bands at 112 k-points) to 47 s (bands at 354 k-points) on 16 vCPUs (AMD EPYC), summing to 3.9 min.", "BoltzTraP2, band interpolation and Boltzmann transport, 3 runs (12 atoms): from 6 s (10 bands, 112 irreducible k-points) to 9 s (12 bands, 708 irreducible k-points) on 4 vCPUs (AMD EPYC), summing to 21 s.", "Together these used 64 vCPU-minutes."]}}